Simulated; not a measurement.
{"formula": "La3Au2N", "space_group": "C2/c", "property": "Bader charges", "method": {"name": "r²SCAN, with Bader's analysis of the density", "program": "our DFT code", "known_error": "In our tests on over 100 crystals, our DFT code's and VASP's mean charges of an element differed by 0.01 e in the median, and by about 0.3 e at most, in perchlorates, where our DFT code's match a calculation with all the electrons."}, "notes": ["A Bader charge is not an oxidation state: in a salt it's usually smaller, and in an alloy it also counts how the atoms share the space.", "Our own script averages the atoms' charges, and gives any maximum of the density on a bond between two like atoms of a non-metal or metalloid to those atoms.", "Electrons between the atoms, as in an electride, count as an atom's unless the density has a maximum there.", "The values leave out spin–orbit coupling."], "values": {"mean_charges_e": {"La": 1.55, "Au": -1.47, "N": -1.71}, "mean_basin_volumes_Å3": {"La": 23.6, "Au": 35.3, "N": 15.5}}, "structure": {"cell": {"a": 12.037, "b": 7.458, "c": 7.268, "beta": 106.02}, "sites": [["La", "4e", 0, 0.1026, 0.25], ["La", "8f", 0.1364, 0.4336, 0.9835], ["Au", "8f", 0.1744, 0.1728, 0.6418], ["N", "4e", 0, 0.4186, 0.25]], "relaxed_in": "r²SCAN", "starting_structure": "a calculated one from the Alexandria database"}, "ground_state": {"method": "r²SCAN", "program": "our DFT code", "energy_above_hull_meV_per_atom": 76, "magnetic_order": "none"}, "notes_on_the_results": {"notes": ["The remaining notes are on the crystal's structure and ground state.", "Another structure of this formula, one from Alexandria in space group Cmcm, lies 51 meV per atom below the crystal."]}, "run_times": {"this_property": ["Our DFT code, r²SCAN single point with Bader charges (12 atoms, 294 k-points): 28 s on 16 vCPUs (Intel Xeon)."]}}